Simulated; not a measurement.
{"formula": "Mg3Rh2In", "space_group": "Cmmm", "property": "plasma frequency and Fermi velocity", "method": {"name": "r²SCAN", "program": "The DFT code and BoltzTraP2 26.3.1", "known_error": "In our tests on 28 metals, its plasma frequencies missed the measured ones by 13% in the median and were mostly too high, most of all in the magnets Fe and FeSn, at 1.7 and 2.6 times the measured."}, "notes": ["BoltzTraP2 interpolated the bands from 860 irreducible k-points. The sums over the Fermi surface are at 300 K, without spin–orbit coupling. The plasma frequency is Drude's, unscreened. All electrons are taken to have one mean free path λ, which isn't calculated. Correlations that make electrons heavier are left out."], "structure": {"cell": {"a": 4.535, "b": 13.76, "c": 3.262}, "sites": [["Mg", "2a", 0, 0, 0], ["Mg", "4j", 0, 0.1844, 0.5], ["Rh", "4i", 0, 0.3439, 0], ["In", "2c", 0.5, 0, 0.5]], "relaxed_in": "r²SCAN", "starting_structure": "a calculated one from the Alexandria database"}, "values": {"plasma_frequency_eV": 4.63, "rms_fermi_velocity_1e5_m_per_s": 5.86, "resistivity_times_mean_free_path_1e-16_ohm_m2": 15.0, "lowest_plasma_frequency_eV": 3.38, "highest_plasma_frequency_eV": 5.28, "resistivity_times_mean_free_path_along_best_axis_1e-16_ohm_m2": 11.9, "resistivity_times_mean_free_path_along_worst_axis_1e-16_ohm_m2": 29.5}, "ground_state": {"method": "r²SCAN", "program": "dft", "energy_above_hull_meV_per_atom": 86, "magnetic_order": "none"}, "notes_on_the_results": {"notes": ["The plasma frequency is 5.28 eV along b, 5.01 along a and 3.38 along c, with a root mean square of 4.63. On their own k-mesh, these sums have 0.41 states per eV and atom at the Fermi level.", "The resistivity times λ is 11.9 × 10⁻¹⁶ Ω m² along b, 12.1 along a and 29.5 along c, with a harmonic mean of 15.0."]}, "run_times": {"this_property": ["r²SCAN single point with band energies (6 atoms, 432 k-points, bands at 132 k-points): 10 s on 4 vCPUs (AMD EPYC).", "r²SCAN single point with band energies, 4 runs (6 atoms, 432 k-points): from 5 s (bands at 320 k-points) to 13 s (bands at 860 k-points) on 16 vCPUs, summing to 32 s.", "BoltzTraP2, band interpolation and Boltzmann transport, 3 runs (6 atoms, 5 bands): from 7 s (132 irreducible k-points) to 10 s (860 irreducible k-points) on 4 vCPUs (Intel Xeon), summing to 25 s.", "Together these used 11 vCPU-minutes."]}}